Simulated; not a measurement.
{"molecule": "Sc(NHMe)3", "what": "The cross section and rate for the ionisation of tris(methylamido)scandium by electrons, with its polarisability, in the gas", "formula": "C3H12N3Sc", "ligands": {"NHMe": "methylamido"}, "about": "Each species is calculated as one molecule in vacuum, in its lowest form found. Molecules are chosen to fill series, and some have never been made.", "series": ["The ions of M(NHMe)3, in the gas", "The ions of ScX3, in the gas", "The ions of ScH₃₋ₙ(NHMe)ₙ, in the gas", "The ions of ScCl₃₋ₙ(NHMe)ₙ, in the gas"], "method": {"structure": "The lowest form found of the neutral, a singlet, from starts that the learned potential OrbMol-v2 proposed. It was relaxed in ωB97X-D3(BJ), in PySCF.", "cross_section": "The binary-encounter-Bethe (BEB) model of Kim and Rudd (Phys. Rev. A 50, 3954), a formula with no fitted constant, on the binding and kinetic energies of Hartree–Fock orbitals from PySCF 2.15.1. Those are in def2-TZVP. The level with the largest share (75%) of the orbital that ωB97X-D3(BJ)'s ion lacks is moved to ωB97M-V's vertical ionisation energy, as is any that lies above that, and the others keep Hartree–Fock's energies, which are often too deep. The rates depend strongly on those levels, so they're rougher than the peak. It's the total over all the ions that a collision gives, but leaves out excitation followed by autoionisation. Orbitals of like energies are listed together. Atoms beyond Ne have that basis uncontracted, and SBKJC core potentials, after Huo and Kim (Chem. Phys. Lett. 319, 576). Ionisation from those cores is left out.", "on_G₀W₀'s_levels": "The same sum, on ωB97X-D3(BJ)'s orbitals in that basis, with their binding energies from PySCF's G₀W₀ (density-fitted, by analytic continuation), and with no level moved. Each estimates a band of the photoelectron spectrum, without spin–orbit coupling, though beyond about 20 eV a real band often breaks up into satellites. Levels that DFT puts deeper than 40 eV only keep DFT's energies, and are marked so. A level's make-up is Löwdin's, in the free atoms' orbitals.", "dipole_and_polarisability": "ωB97M-V without its VV10 term, in PySCF, with all electrons in x2c-TZVPPall and diffuse functions. The polarisability is the electronic part alone, from the dipole in small static fields."}, "checks_against_measurements": ["On 1 measured peak cross section of a transition metal's compound, BEB on Hartree–Fock's levels is off by 0.30 Å² (2.0%), but that is too few to judge. BEB on G₀W₀'s levels is off by 9.7%.", "The rates, and the cross sections away from the peak, aren't checked.", "On 23 measured first photoelectron bands of transition metals' compounds (mostly closed shells), G₀W₀ is off by a mean of 0.25 eV (2.6%) and at most 0.7 eV, which passes the limit of 5% that was set beforehand. Their deeper levels aren't checked.", "On 16 measured polarisabilities (of hydrides, halides, three metallocenes and OsO4), ωB97M-V is off by a mean of 0.31 Å³ (3.6%), which passes the limit of 6% that was set beforehand, as do its trends. It had no case like this one, so this counts as unchecked."], "vertical_ionisation_energy_eV": {"ωB97M-V": 8.14, "PBE0-D3(BJ)": 7.57, "r²SCAN-D4": 7.23, "B2GP-PLYP-D3(BJ)": 8.13, "CCSD(T)": 8.22}, "Hartree–Fock_orbitals_[binding_eV,kinetic_eV,electrons]": [[9.2, 38.2, 2, "moved to the ionisation energy"], [9.4, 39.2, 4], [12.1, 42.9, 4], [12.6, 37.9, 2], [14.3, 36.8, 2], [14.6, 36.2, 2], [15.0, 35.7, 2], [15.3, 26.4, 6], [16.6, 31.9, 4], [16.9, 30.6, 2], [23.5, 38.6, 6], [30.3, 47.5, 6], [43.3, 56.5, 6], [70.9, 32.5, 2], [305.8, 436.0, 6], [421.7, 601.9, 6]], "BEB_cross_section_Å²": {"10 eV": 0.531, "12 eV": 1.47, "15 eV": 3.32, "20 eV": 7.5, "30 eV": 13.4, "50 eV": 18.4, "70 eV": 19.6, "100 eV": 19.1, "200 eV": 15.3, "500 eV": 9.04, "1000 eV": 5.49}, "its_peak": {"eV": 76, "Å²": 19.6}, "BEB_rate_coefficient_for_Maxwellian_electrons_m³_per_s": {"kT = 2 eV": {"value": 7.7e-16, "with_the_methods'_highest_and_lowest_ionisation_energies": [7.5e-16, 1.1e-15]}, "kT = 3 eV": {"value": 5.1e-15, "with_the_methods'_highest_and_lowest_ionisation_energies": [5e-15, 6.3e-15]}, "kT = 5 eV": {"value": 2.9e-14, "with_the_methods'_highest_and_lowest_ionisation_energies": [2.9e-14, 3.2e-14]}, "kT = 10 eV": {"value": 1.4e-13, "with_the_methods'_highest_and_lowest_ionisation_energies": [1.4e-13, 1.5e-13]}}, "on_G₀W₀'s_levels": {"G₀W₀_levels_[binding_eV,kinetic_eV,electrons,make-up]": [[8.4, 40.5, 4, "77% N 2p"], [8.5, 41.2, 2, "70% N 2p"], [10.9, 46.2, 4, "52% N 2p"], [11.5, 40.2, 2, "47% N 2p, 23% H 1s"], [13.3, 36.8, 2, "41% C 2p, 31% N 2p"], [13.6, 36.4, 2, "39% C 2p, 32% N 2p"], [14.0, 35.8, 2, "37% N 2p, 35% C 2p"], [14.4, 26.9, 6, "54% C 2p, 30% H 1s"], [15.2, 33.7, 2, "38% N 2p, 34% C 2p"], [15.5, 31.9, 2, "37% C 2p, 32% N 2p"], [15.6, 31.5, 2, "35% N 2p, 34% C 2p"], [20.9, 39.9, 6, "36% H 1s, 28% C 2s"], [26.0, 48.0, 6, "45% N 2s, 21% C 2s"], [37.5, 55.9, 6, "97% Sc 3p"], [60.5, 32.1, 2, "97% Sc 3s", "DFT's"], [279.8, 435.6, 6, "99% C 1s", "DFT's"], [390.6, 601.4, 6, "100% N 1s", "DFT's"]], "BEB_cross_section_Å²": {"10 eV": 0.814, "12 eV": 2.06, "15 eV": 4.44, "20 eV": 9.29, "30 eV": 15.9, "50 eV": 21.2, "70 eV": 22.2, "100 eV": 21.6, "200 eV": 17.1, "500 eV": 10.0, "1000 eV": 6.07}, "its_peak": {"eV": 72, "Å²": 22.2}, "BEB_rate_coefficient_for_Maxwellian_electrons_m³_per_s": {"kT = 2 eV": 1.1e-15, "kT = 3 eV": 6.7e-15, "kT = 5 eV": 3.6e-14, "kT = 10 eV": 1.7e-13}, "agreement": "Its first level, at 8.30 eV, is 2% above ωB97M-V's vertical ionisation energy. Its peak is 13% above that on Hartree–Fock's levels, and its rate at kT = 3 eV is 32% above theirs."}, "in_ωB97M-V": {"dipole_moment_D": 0.42, "mean_polarisability_Å³": 15.6}, "atoms_in_ωB97X-D3(BJ)_Å": "Sc 0.000 0.000 0.000; C -2.633 -0.580 1.637; N -1.226 -0.817 1.351; H -3.262 -1.480 1.496; H -3.031 0.192 0.956; H -2.810 -0.213 2.667; H -0.862 -1.527 1.979; C -1.909 2.012 -1.456; N -0.595 1.407 -1.295; H -2.347 1.836 -2.457; H -1.907 3.105 -1.284; H -2.614 1.580 -0.725; H 0.054 1.803 -1.966; C 2.888 -0.090 -0.996; N 1.900 -0.609 -0.061; H 3.301 -0.866 -1.668; H 2.424 0.673 -1.648; H 3.743 0.404 -0.496; H 2.314 -1.310 0.542", "run_times": ["ωB97X-D3(BJ) relaxations of a neutral species, with its vibrations, and its single points in four functionals and with spin–orbit coupling, and its ions at that structure, its Hartree–Fock orbitals and its dipole in small fields, in PySCF (19 atoms): 943 s on 8 vCPUs (AMD EPYC).", "ωB97X-D3(BJ) single points of a neutral and its cation, with the neutral's Hartree–Fock orbitals and G0W0 levels, in PySCF (19 atoms): 120 s on 8 vCPUs (Intel Xeon)."]}